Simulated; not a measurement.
{"step": "AlFI* → AlI* + F*", "face": "NiAl(110)", "about": "Part of a network of reactions for the thermal atomic layer deposition of NiAl on itself. The slab was cut from the crystal at rev-vdW-DF2's lattice (a = 2.881 Å), and is 6.2 Å thick, with its lowest 50% of atoms held and Al and Ni outermost. In rev-vdW-DF2 it had the lowest surface energy of 8 endings of 5 low-index faces that aren't polar, each in its smallest cell, at chemical potentials midway between those of the film's equilibria with its two neighbouring solids. In rev-vdW-DF2's tests of this slab with Cl, CO and an adatom, a finer k-mesh than the energies' moved an energy of adsorption by up to 0.02 eV (1.2%), a wider cell (where the site was the same) by 0.01 eV (1.1%), and more held layers by 0.04 eV (2.9%), where the percentages are of those energies' mean size.", "method": "Plane-wave PAW DFT in our DFT code. rev-vdW-DF2 made the structures and vibrations, from starts that learned potentials proposed, and r²SCAN+rVV10, optB88-vdW and RPBE are single points on those structures. optB88-vdW is close kin to rev-vdW-DF2, so their agreement shows little, and RPBE has no dispersion, so it binds large fragments too weakly. A star marks what is adsorbed. Each fragment is alone in its cell on a clean face, where a film that grows is crowded and rough. Energies are electronic, with no zero-point energy unless they say so. The slab is Al32Ni32, with its lowest 32 atoms held, in a cell of 0.94 nm² by 22.5 Å, with a dipole correction. Its k-mesh is 2×2 shifted for structures and 3×3 for energies, which are extrapolated from a Gaussian smearing of 0.2 eV. Each energy had a search for lower electronic states. rev-vdW-DF2's also tested for a magnet, and the other methods have spin only where it found one. Wavenumbers are with the slab held still, so by the reduced mass the stretch of a bond to one of its atoms is too low, by up to about half where that atom is much the lighter. Reactants and products are each at their lowest found, and apart, from runs that aren't among those timed here. Atoms count as bonded within 1.22 times the sum of their covalent radii plus 0.1 Å, and hollows of different stacking aren't told apart.", "search": "The learned potential PET-MAD began 18 scans and 40 guesses with the bonds half made, and refined the lowest, which it also tried at 24 other places. Another learned potential climbed from 32 copies of the lowest tops. DFT tried 3 of the lowest paths, and a lower one may exist. Moves between sites and conformers are taken to be faster than the step. One calculator jumped between all these structures, which is the likely cause of any warning on its trajectory's energy.", "known_errors": ["Against 15 barriers of small molecules on Ru, Rh, Ir and NiAl, derived from measurements (three are those of functionals that match molecular beams, one of them RPBE), the mean absolute error was 0.41 eV (46% of the mean size) in rev-vdW-DF2, 0.50 (55%) in r²SCAN+rVV10, 0.35 (39%) in optB88-vdW and 0.16 (18%) in RPBE. On average rev-vdW-DF2 put the 7 from the gas 0.56 eV (77%) too low, the 5 splittings on the surface 0.29 eV (31%) too low and the 3 recombinations 0.28 eV (22%) too high. In rev-vdW-DF2, 29 differences between them of over 0.2 eV (0.87 on average) were 58% off, and 86% had the right sign. So rev-vdW-DF2 missed our pass mark (0.2 eV and 25%, with differences under 50% off and 85% right in sign). RPBE met it. Trends between faces are barely tested. No measured case had a halogen, a precursor or a large ligand, or was on Mo or a silicide.", "In all 26 whole reactions that were checked against tabulated enthalpies (of metal halides, carbonyls and RuO₄), all four methods put the way from the gaseous precursor to the film too far uphill, by a mean 1.6 to 1.9 eV a molecule (47% to 57% of the mean size). Their spread doesn't show this error, and how it's shared among the steps is unknown.", "A random 162 steps were searched again on PET-MAD alone, about three times as hard and from another seed. In rev-vdW-DF2 its top was over 0.1 eV lower (about 14% of a typical barrier) in 24, and that much higher in 11. Only 10 of the lower ones were converged saddles that lead to the products, and those were at most 0.5 eV lower.", "As a test of the program alone, VASP made r²SCAN+rVV10 single points on the same structures for 1099 steps of smaller fragments without spin. Its barriers differed from our DFT code's by a mean 0.004 eV (0.6% of their mean size), and by at most 0.03."], "outcome": "The top is a saddle that was converged on DFT's forces, with a negative curvature along its mode. DFT relaxations from its two sides gave the structures before and after it. Those could stop at 0.05 eV/Å, so either may be a shelf and no true minimum.", "top_above_the_reactants_eV": {"rev-vdW-DF2": 0.76, "r²SCAN+rVV10": 0.89, "optB88-vdW": 0.74, "RPBE": 0.68, "range": "0.21 eV, 27% of their mean size (0.15 eV without RPBE)"}, "reaction_energy_eV": {"rev-vdW-DF2": 0.75, "r²SCAN+rVV10": 0.84, "optB88-vdW": 0.73, "RPBE": 0.63, "range": "0.21 eV, 28% of their mean size (0.11 eV without RPBE)", "signs": "agree"}, "rates": {"about": "By transition-state theory, at kT/h over the highest in free energy of the top and the two sides, with no tunnelling, diffusion or count of equivalent paths. Where two fragments meet, a constant is per site, and is to be multiplied by both coverages. The adsorbate's atoms vibrate harmonically on a rigid slab, with imaginary modes and those under 50 cm⁻¹ raised to that, which understates the entropy of what is loosely bound.", "°C": [200, 300, 400], "forward": {"rev-vdW-DF2_zero_point_change_to_the_top_eV": -0.02, "rev-vdW-DF2_prefactor_over_the_top_at_300_°C_per_s": "8.6e+12", "log10_rate_constant_per_s": {"rev-vdW-DF2": [5.1, 6.5, 7.4], "r²SCAN+rVV10": [3.7, 5.3, 6.5], "optB88-vdW": [5.3, 6.6, 7.6], "RPBE": [5.9, 7.1, 8.0], "range": [2.2, 1.8, 1.5], "range_without_RPBE": [1.6, 1.3, 1.1]}}, "backward": {"rev-vdW-DF2_zero_point_change_to_the_top_eV": -0.01, "rev-vdW-DF2_prefactor_over_the_top_at_300_°C_per_s": "2.3e+12", "log10_rate_constant_per_s": {"rev-vdW-DF2": [12.3, 12.4, 12.4], "r²SCAN+rVV10": [12.0, 12.0, 12.1], "optB88-vdW": [12.4, 12.4, 12.4], "RPBE": [11.9, 12.0, 12.1], "range": [0.5, 0.4, 0.3], "range_without_RPBE": [0.4, 0.4, 0.3]}}}, "in_rev-vdW-DF2": {"apart": {"AlFI*": "Al to 2 Al and 2 Ni; F to 1 Al", "AlI*": "Al to 2 Al and 2 Ni", "F*": "F to 1 Al"}, "along_the_path": {"before": {"eV_against_the_top_on_the_structures_mesh": -0.77, "parting_Al1–F2_Å": 1.81, "bonded": "Al to 2 Al and 2 Ni; F to 1 Al"}, "top": {"eV_against_the_top_on_the_structures_mesh": 0.0, "parting_Al1–F2_Å": 2.73, "bonded": "Al to 2 Al and 2 Ni; F to 1 Al"}, "after": {"eV_against_the_top_on_the_structures_mesh": -0.03, "parting_Al1–F2_Å": 3.39, "bonded": "Al to 2 Al and 2 Ni; F to 1 Al"}}, "at_the_top": {"bonds_to_the_slab_Å": {"Al1–Ni(s)": [2.3, 2.49], "Al1–Al(s)": [2.78, 2.9], "F2–Al(s)": [1.74]}, "own_bonds_Å": {"Al1–I3": 2.47}, "bader_charge_e": -0.14, "bader_charges_e": {"Al1": 1.43, "F2": -0.9, "I3": -0.66}, "work_function_eV": {"clean": 4.89, "with_it": 5.23}, "d_band_centre_of_the_bonded_atoms_when_clean_eV": -1.53, "largest_move_of_a_slab_atom_Å": 0.36, "wavenumbers_cm-1": "79i 17 24 96 97 114 150 441 496", "structure_Å": "Al1 0.00 0.00 1.78; F2 2.63 0.71 2.03; I3 -0.42 0.00 4.21; Al(s) 1.45 -1.45 -0.09; Al(s) -2.01 1.03 -0.04; Ni(s) -1.04 -1.30 -0.08; Ni(s) 0.50 1.00 -0.23; Al(s) 3.02 0.97 0.36"}}, "run_times": ["a search for a fragment's poses with the learned potential PET-MAD (67 atoms): 398 s on 16 vCPUs (AMD EPYC).", "a search for a step's saddles with the learned potential PET-MAD (67 atoms): 1,380 s on 16 vCPUs (AMD EPYC).", "rev-vdW-DF2 search for a saddle and its ends in our DFT code, with the learned potential PET-MAD choosing the steps, 2 runs (67 atoms): 519 to 1,931 s each on 16 vCPUs (AMD EPYC).", "rev-vdW-DF2 relaxation of a slab in our DFT code (64 atoms): 23 s on 16 vCPUs (AMD EPYC).", "rev-vdW-DF2 single point on a slab in our DFT code, with a search for lower electronic states, 3 runs (64 to 67 atoms): 11 to 251 s each on 16 vCPUs (AMD EPYC).", "r²SCAN+rVV10 single point on a slab in our DFT code, with a search for lower electronic states, 2 runs (64 to 67 atoms): 71 to 98 s each on 16 vCPUs (AMD EPYC).", "optB88-vdW single point on a slab in our DFT code, with a search for lower electronic states, 2 runs (64 to 67 atoms): 18 to 59 s each on 16 vCPUs (AMD EPYC).", "RPBE single point on a slab in our DFT code, with a search for lower electronic states, 2 runs (64 to 67 atoms): 17 to 31 s each on 16 vCPUs (AMD EPYC).", "searches for saddles and their ends with a learned potential, and not DFT (67 atoms): 4 s on one shared H100.", "rev-vdW-DF2 force constants of an adsorbate by finite differences in our DFT code (67 atoms): 176 s on 16 vCPUs (AMD EPYC)."]}